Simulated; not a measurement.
{"formula": "Li2AgIBr2", "space_group": "Cmc2_1", "property": "refractive index and optical absorption", "method": {"name": "r²SCAN+rVV10 by independent particles, moved to HSE06's gap, without excitons, local fields, phonons or spin–orbit coupling", "program": "dft", "known_error": "In our tests on 54 crystals with direct gaps over 1.2 eV, it missed the refractive index measured below the gap by 3% on average, while Abbe numbers were about a quarter too high, and absorption near the edge was often only half the measured."}, "notes": ["The onsets rest on HSE06's gap, which is too narrow in such halides, and leave out excitons, which lower a real edge and so take back part of that error. In our tests on five, that gap lay from 1.5 eV under the measured edge of absorption to 0.3 above it.", "The remaining notes are on the crystal's structure and ground state.", "r²SCAN+rVV10 puts Cu's and Ag's filled d levels too high, so such a compound's gap is typically 1 to 2 eV too narrow, and can close.", "With spin–orbit coupling a gap in r²SCAN+rVV10 is usually too narrow, so it needn't be nearer the real one than the gap without."], "caution": "Some of these results are doubtful; see the notes after them.", "values": {"refractive_index_at_long_wavelengths": 1.84, "electronic_permittivity": 3.39, "refractive_index_at_589_nm": 1.89, "refractive_index_at_589_nm_by_polarisation": {"along a": 1.87, "along b": 1.89, "along c": 1.9}, "birefringence_at_long_wavelengths": 0.024, "birefringence_at_589_nm": 0.03, "abbe_number": 27, "onset_of_direct_absorption_at_1_per_μm_eV": 4.31, "onset_above_band_gap_eV": 0.09, "onset_of_direct_absorption_at_10_per_μm_eV": 5.01, "direct_absorption_at_589_nm_per_μm": 0, "efficiency_of_an_ideal_solar_cell_0.5_μm_thick_by_direct_absorption_percent": 0.0}, "structure": {"cell": {"a": 13.04, "b": 7.384, "c": 6.951}, "sites": [["Li", "8b", 0.1809, 0.1513, 0], ["Ag", "4a", 0, 0.3226, 0.4736], ["I", "4a", 0, 0.307, 0.8804], ["Br", "8b", 0.1777, 0.161, 0.3605]], "relaxed_in": "r²SCAN+rVV10", "starting_structure": "a calculated one from the Alexandria database"}, "ground_state": {"method": "r²SCAN+rVV10", "program": "dft", "energy_above_hull_meV_per_atom": 58, "magnetic_order": "none"}, "notes_on_the_results": {"notes": ["Every transition is moved up by 0.76 eV, which makes the least direct gap 4.26 eV, as in HSE06. The band gap in HSE06 is 4.22 eV, and without phonons nothing is absorbed between the two.", "The transition across r²SCAN+rVV10's least direct gap, at Γ, is allowed: its Kane energy 2|p|²/m is 1.56 eV, as a mean over polarisations (0.00 along a, 4.7 along b and 0.00 along c). Another strong transition lies only 0.06 eV higher, and isn't counted.", "The polarisations' onsets lie close together: their spread, from where one reaches 1 per μm to where all do, is 0.08 eV.", "Up to 11 eV, the mean ε₂, smoothed by 0.1 eV, has peaks of 2.7 at 6.2 eV and 6.1 at 8.8 eV.", "Spin–orbit coupling, which is left out, narrows the least direct gap by 0.20 eV, and may move the onsets by as much."]}, "run_times": {"this_property": ["HSE06 single point with band energies (12 atoms, 3×3×3 k-mesh, bands at 7 k-points): 21 s on 16 vCPUs (Intel Xeon).", "r²SCAN+rVV10 single point with independent-particle optics (12 atoms, 72 k-points, 36-point k-mesh for the optics, 116 bands, k·p interpolation between the k-points): 2.0 min on 4 vCPUs (Intel Xeon).", "r²SCAN+rVV10 single point with independent-particle optics (12 atoms, 72 k-points, 1 k-point for the optics, 26 empty bands): 82 s on 4 vCPUs (Intel Xeon).", "Together these used 19 vCPU-minutes."]}}